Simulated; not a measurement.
{"step": "NH* → H* + N*", "covered_by": "NH*, 10 in the cell, or 9.4 a nm²", "face": "Rh(211)", "about": "Part of a network of reactions for the thermal atomic layer deposition of Rh on itself. The slab was cut from the crystal at rev-vdW-DF2's lattice (a = 3.811 Å), and is 8.4 Å thick, with its lowest 50% of atoms held. It has (111) terraces three atoms wide, between (100) steps. In rev-vdW-DF2's tests of this slab with Cl, CO and an adatom, a finer k-mesh than the energies' moved an energy of adsorption by up to 0.02 eV (1.3%), a wider cell (where the site was the same) by 0.006 eV (0.4%), and more held layers by 0.03 eV (1.7%), where the percentages are of those energies' mean size. The clean slab has no moment in rev-vdW-DF2, but r²SCAN+rVV10 has a magnetic state that is 2 meV an atom lower, which isn't used.", "method": "Plane-wave PAW DFT in our DFT code. rev-vdW-DF2 made the structures and vibrations, from starts that learned potentials proposed, and r²SCAN+rVV10, optB88-vdW and RPBE are single points on those structures. optB88-vdW is close kin to rev-vdW-DF2, so their agreement shows little. RPBE has no dispersion, so it binds large fragments too weakly, to the slab and to each other. A star marks what is adsorbed. Energies are electronic, with no zero-point energy unless they say so. PET-MAD ran with D3 dispersion. The slab is Rh72, with its lowest 36 atoms held, in a cell of 1.07 nm² by 25 Å, with a dipole correction. Its k-mesh is 2×2 shifted for structures and 3×3 for energies, which are extrapolated from a Gaussian smearing of 0.2 eV. Each energy had a search for lower electronic states. rev-vdW-DF2's also tested for a magnet, and the other methods have spin only where it found one. In a bond or a structure the slab's atoms are marked (s) and the layer's (l), and z is from the slab's highest atom under the layer alone. Atoms count as bonded within 1.22 times the sum of their covalent radii plus 0.1 Å, and hollows of different stacking aren't told apart. Wavenumbers are with the slab held still, so by the reduced mass the stretch of a bond to one of its atoms is too low, by up to about half where that atom is much the lighter. The layer is held still too, so the stretch of a heavy atom's bond to one of its light atoms can be several times too low. The layer's copies are spectators, and whatever the equation names is added to them. Every structure has that same count, which stay whole on the slab but are arranged anew, and its energy is taken against the layer alone, as its own search arranged it, which needn't be the lowest way. What is added can squeeze the spectators into the rest of a small cell, which can cost more than on a wide face at this coverage. Only a metal atom that is added, bare or in a complex, may bond to spectators, and not if one of its ligands is their like. Any other bond to one counts as another species, and so as another step. Whether such a layer would form, or last at a process's temperature, isn't tested here. Each reactant and product is at its lowest found, in a cell of its own with the whole layer.", "the_layer_alone_in_rev-vdW-DF2": {"copies_by_their_bonds": {"N to 3 Rh": 6, "N to 4 Rh": 2, "N to 2 Rh": 2}}, "search": "The learned potential PET-MAD began 18 scans and 40 guesses with the bonds half made, tried tops in 80 further arrangements of the spectators, and refined the lowest. DFT tried 3 of its lowest paths, and a lower one may exist. Moves between sites, of the spectators too, are taken to be faster than the step.", "known_errors": ["Against 15 barriers of small molecules on Ru, Rh, Ir and NiAl, derived from measurements (three are those of functionals that match molecular beams, one of them RPBE), the mean absolute error was 0.41 eV (46% of the mean size) in rev-vdW-DF2, 0.50 (55%) in r²SCAN+rVV10, 0.35 (39%) in optB88-vdW and 0.16 (18%) in RPBE. On average rev-vdW-DF2 put the 7 from the gas 0.56 eV (77%) too low, the 5 splittings on the surface 0.29 eV (31%) too low and the 3 recombinations 0.28 eV (22%) too high. In rev-vdW-DF2, 29 differences between them of over 0.2 eV (0.87 on average) were 58% off, and 86% had the right sign. So rev-vdW-DF2 missed our pass mark (0.2 eV and 25%, with differences under 50% off and 85% right in sign). RPBE met it. Trends between faces are barely tested. No measured case had a halogen, a precursor or a large ligand, or was on Mo or a silicide.", "That check is of clean faces. Among spectators only two values were checked, water's binding among O on Ru and CO's barrier to burning among O on Rh (with 0.44 of a layer, against the measured 0.5), and the mean absolute error was 0.18 eV (20% of the mean size) in rev-vdW-DF2, 0.33 (37%) in r²SCAN+rVV10, 0.18 (21%) in optB88-vdW and 0.27 (30%) in RPBE. These are too few for a pass.", "A lower arrangement may exist. A fragment that is no step's reactant has seldom had such a start.", "Of 161 random states and tops on covered faces, a search twice as long from another seed found one lower by over 0.1 eV for 29 (18%), by 1.12 eV at most, and only a higher one for 25. It found one for 1 of the 2 that had none.", "In 14 random cases with no spin in the narrower cells, VASP's r²SCAN+rVV10 gave the saddles' heights over their two ends within 0.008 eV of this program's on average (1.0% of their mean size), and 0.04 eV at worst."], "outcome": "The top is a saddle that was converged on DFT's forces, with a negative curvature along its mode. DFT relaxations from its two sides gave the structures before and after it. Those could stop at 0.05 eV/Å, so either may be a shelf and no true minimum.", "top_above_the_reactants_eV": {"covered": {"rev-vdW-DF2": 0.78, "optB88-vdW": 0.87}, "clean": {"rev-vdW-DF2": 1.06, "r²SCAN+rVV10": 1.08, "optB88-vdW": 1.11, "RPBE": 1.09}}, "top_above_the_products_eV": {"covered": {"rev-vdW-DF2": 0.55, "r²SCAN+rVV10": 0.63, "optB88-vdW": 0.59, "RPBE": 0.66, "range": "0.11 eV, 18% of their mean size (0.08 eV without RPBE)"}, "clean": {"rev-vdW-DF2": 1.19, "r²SCAN+rVV10": 1.3, "optB88-vdW": 1.2, "RPBE": 1.19}}, "reaction_energy_eV": {"covered": {"rev-vdW-DF2": 0.23, "optB88-vdW": 0.28, "signs": "agree"}, "clean": {"rev-vdW-DF2": -0.13, "r²SCAN+rVV10": -0.22, "optB88-vdW": -0.1, "RPBE": -0.1}}, "rise_of_the_top_from_the_clean_face_eV": {"rev-vdW-DF2": 1.06, "r²SCAN+rVV10": 0.99, "optB88-vdW": 1.08, "RPBE": 1.33, "range": "0.34 eV, 30% of their mean size (0.09 eV without RPBE)", "signs": "agree"}, "rates": {"about": "By transition-state theory, at kT/h over the highest in free energy of the top and the two sides, with no tunnelling, diffusion or count of equivalent paths. Where two fragments meet, a constant is per site, and is to be multiplied by both coverages. The adsorbate's atoms vibrate harmonically on a rigid slab, with imaginary modes and those under 50 cm⁻¹ raised to that, which understates the entropy of what is loosely bound. They leave out the layer's own vibrations and the entropy of its arrangements.", "°C": [200, 300, 400], "forward": {"rev-vdW-DF2_zero_point_change_to_the_top_eV": -0.16, "rev-vdW-DF2_prefactor_over_the_top_at_300_°C_per_s": "5.3e+12", "log10_rate_constant_per_s": {"rev-vdW-DF2": [6.1, 7.3, 8.2], "r²SCAN+rVV10": [6.8, 7.9, 8.6], "optB88-vdW": [5.2, 6.5, 7.5], "RPBE": [3.5, 5.1, 6.3], "range": [3.3, 2.8, 2.3], "range_without_RPBE": [1.6, 1.4, 1.1]}}, "backward": {"rev-vdW-DF2_zero_point_change_to_the_top_eV": -0.07, "rev-vdW-DF2_prefactor_over_the_top_at_300_°C_per_s": "1.1e+13", "log10_rate_constant_per_s": {"rev-vdW-DF2": [7.9, 8.9, 9.6], "r²SCAN+rVV10": [7.1, 8.2, 9.0], "optB88-vdW": [7.5, 8.5, 9.3], "RPBE": [6.7, 7.9, 8.7], "range": [1.2, 1.0, 0.9], "range_without_RPBE": [0.8, 0.7, 0.6]}}}, "in_rev-vdW-DF2": {"apart": {"NH*": "N to 2 Rh", "H*": "H to 2 Rh", "N*": "N to 3 Rh"}, "along_the_path": {"before": {"eV_against_the_top_on_the_structures_mesh": -0.83, "bonded": "N to 3 Rh"}, "top": {"eV_against_the_top_on_the_structures_mesh": 0.0, "parting_N1–H2_Å": 1.43, "bonded": "N to 3 Rh; H to 2 Rh"}, "after": {"eV_against_the_top_on_the_structures_mesh": -0.68, "parting_N1–H2_Å": 3.09, "bonded": "N to 3 Rh; H to 2 Rh"}}, "at_the_top": {"bonds_to_the_slab_Å": {"N1–Rh(s)": [1.94, 1.97, 2.01], "H2–Rh(s)": [1.76, 1.98]}, "bader_charge_e": -0.59, "bader_charges_e": {"N1": -0.73, "H2": 0.14}, "work_function_eV": {"the_layer_alone": 3.76, "with_it": 4.02}, "wavenumbers_cm-1": "927i 369 443 556 844 950", "to_the_nearest_spectators_Å": ["H2–N(l) 2.22", "N1–N(l) 3.04", "N1–N(l) 3.13"], "structure_Å": "N1 0.00 0.00 0.01; H2 -0.63 -1.27 0.20; Rh(s) -0.69 -0.78 -1.71; Rh(s) 1.71 0.10 -0.91; Rh(s) -0.32 1.72 -0.88; Rh(s) -1.97 -2.38 -0.02; N(l) -2.62 -0.96 1.14; N(l) 2.97 -0.39 0.50; N(l) -1.02 2.91 0.52"}}, "run_times": ["a search for a fragment's layers with the learned potential PET-MAD (120 atoms): 2,578 s on 16 vCPUs (AMD EPYC).", "anneals by molecular dynamics, and relaxations with a learned potential, and not DFT (92 atoms): 80 s on one shared H100.", "relaxations with a learned potential, and not DFT (92 atoms): 1 s on one shared H100.", "rev-vdW-DF2 relaxation of a slab in our DFT code, 4 runs (92 atoms): 140 to 215 s each on 16 vCPUs (AMD EPYC).", "rev-vdW-DF2 single point on a slab in our DFT code, with a search for lower electronic states, 3 runs (92 to 94 atoms): 44 to 726 s each on 16 vCPUs (AMD EPYC, Intel Xeon).", "a search for a fragment's poses with the learned potential PET-MAD (74 atoms): 87 s on 16 vCPUs (AMD EPYC).", "a search for a step's saddles with the learned potential PET-MAD, 2 runs (74 to 94 atoms): 930 to 998 s each on 16 vCPUs (Intel Xeon).", "a search for a fragment's poses among spectators with the learned potential PET-MAD (94 atoms): 330 s on 16 vCPUs (AMD EPYC).", "rev-vdW-DF2 search for a saddle and its ends in our DFT code, with the learned potential PET-MAD choosing the steps (94 atoms): 1,357 s on 16 vCPUs (Intel Xeon).", "r²SCAN+rVV10 single point on a slab in our DFT code, with a search for lower electronic states, 2 runs (92 to 94 atoms): 275 to 288 s each on 16 vCPUs (AMD EPYC, Intel Xeon).", "optB88-vdW single point on a slab in our DFT code, with a search for lower electronic states, 2 runs (92 to 94 atoms): 54 to 213 s each on 16 vCPUs (AMD EPYC).", "RPBE single point on a slab in our DFT code, with a search for lower electronic states, 2 runs (92 to 94 atoms): 43 to 82 s each on 16 vCPUs (AMD EPYC).", "rev-vdW-DF2 force constants of an adsorbate by finite differences in our DFT code (94 atoms): 335 s on 16 vCPUs (Intel Xeon)."]}